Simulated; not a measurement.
{"formula": "MgTiO(BO3)", "space_group": "P2_1/c", "property": "magnetic ground state among collinear orders", "method": {"name": "r²SCAN+U (U = 1.4 eV on Ti)", "program": "dft", "known_error": "On oxides and halides with a U in our tests, it told rightly whether a magnet has a net moment or is an antiferromagnet in 158 of 184, missed measured ordered moments by 0.3 μB on average, and gave an order to 10 of 11 that really have none. Its competing phases and elements may have used one too. Put on one zero, their energies agreed within 0.13 meV per atom in nine of ten, but about one magnetic run in fifty ended in another state."}, "notes": ["The moments are spins alone, and a site's is that within a sphere whose radius is about 0.4 of its atom's shortest bond.", "A U can give moments to a compound with one d electron that really has none, as it does the metal SrVO₃, and VO₂, whose ions really pair.", "With a U, an order of the d orbitals can distort a crystal far more than it really does."], "caution": "Some of these results are doubtful; see the notes after them.", "structure": {"cell": {"a": 3.14, "b": 9.323, "c": 9.982, "beta": 108.22}, "sites": [["Mg", "4e", 0.0642, 0.0982, 0.3093], ["Ti", "4e", 0.3139, 0.6222, 0.569], ["B", "4e", 0.3801, 0.1667, 0.6258], ["O", "4e", 0.1308, 0.0001, 0.8856], ["O", "4e", 0.2555, 0.2349, 0.4931], ["O", "4e", 0.3789, 0.0233, 0.6337], ["O", "4e", 0.4957, 0.7489, 0.2529]], "relaxed_in": "r²SCAN+U (U = 1.4 eV on Ti)", "starting_structure": "a calculated one from the Open Quantum Materials Database"}, "values": {"magnetic_order": "antiferromagnetic", "kind_of_order_is_decided_in_this_method": true, "net_moment_μB_per_formula_unit": 0.0, "site_moments_μB": {"Ti": [0.69, -0.69]}, "list_of_orders": [{"order": "the ground state's order (spins opposed in half of the Ti–Ti pairs at 3.05 Å, half at 5.55 Å and half at 5.77 Å)", "energy_meV_per_magnetic_atom": -4.9}, {"order": "spins opposed in half of the Ti–Ti pairs at 3.05 Å, half at 5.55 Å and all at 5.77 Å", "energy_meV_per_magnetic_atom": -4.8}, {"order": "spins opposed in half of the Ti–Ti pairs at 3.05 Å, half at 5.55 Å and none at 5.77 Å", "energy_meV_per_magnetic_atom": -4.8}, {"order": "parallel spins", "energy_meV_per_magnetic_atom": 0}, {"order": "spins opposed in all of the Ti–Ti pairs at 3.05 Å, none at 5.55 Å and all at 5.77 Å", "energy_meV_per_magnetic_atom": 3.0}]}, "ground_state": {"method": "r²SCAN+U", "program": "dft", "energy_above_hull_meV_per_atom": 0}, "notes_on_the_results": {"notes": ["By their coarse meshes of k-points, the list's energies can be several meV off.", "The crystal's relaxation began in space group Pnma with 28 atoms in the primitive cell, and didn't keep that symmetry.", "Spins are opposed in all of the Ti–Ti pairs at 3.05 Å and in none at 3.08 Å.", "This is the lowest state found from 13 collinear starts. The list's distances and energies, per Ti, are from rougher runs with fewer k-points, on the structure relaxed from parallel spins. With the two compared states relaxed and with the full k-points, this state lies 7.5 meV per Ti below parallel spins. The list leaves out further states, from +0.1 up.", "The electrons with a U may settle in several states, and this is the lowest that a search found in this cell. The orbitals with a U have less symmetry than the starting structure, and the atoms were free to follow. A run that starts from free atoms' orbitals, with high parallel spins, ends instead in another insulating state. That lies 3 meV per atom above the lowest state that a search of the orbitals finds, with both on a starting guess that a learned potential had relaxed and DFT hadn't."]}}